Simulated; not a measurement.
{"formula": "NaHfO(PO4)", "space_group": "C2/c", "property": "refractive index and optical absorption", "method": {"name": "r²SCAN by independent particles, moved to HSE06's gap, without excitons, local fields, phonons or spin–orbit coupling", "program": "dft", "known_error": "In our tests on 54 crystals with direct gaps over 1.2 eV, it missed the refractive index measured below the gap by 3% on average, while Abbe numbers were about a quarter too high, and absorption near the edge was often only half the measured."}, "notes": ["The onsets share the error of HSE06's gap. In our tests on 19 crystals other than halides to which it gave over 6 eV, HSE06 missed the measured gap, mostly an edge of absorption, by 0.65 eV on average, and was usually too narrow.", "The remaining notes are on the crystal's structure and ground state.", "The gap in r²SCAN is typically 20 to 30% too narrow, by our tests."], "structure": {"cell": {"a": 6.913, "b": 8.696, "c": 7.433, "beta": 115.38}, "sites": [["Na", "4e", 0, 0.3312, 0.25], ["Hf", "4a", 0, 0, 0], ["P", "4e", 0, 0.6754, 0.25], ["O", "4e", 0, 0.0799, 0.25], ["O", "8f", 0.0874, 0.2228, 0.6312], ["O", "8f", 0.176, 0.4315, 0.8941]], "relaxed_in": "r²SCAN", "starting_structure": "a calculated one from the Alexandria database"}, "values": {"refractive_index_at_long_wavelengths": 1.71, "electronic_permittivity": 2.94, "refractive_index_at_589_nm": 1.73, "refractive_index_at_589_nm_by_polarisation": {"perpendicular to the bc plane": 1.68, "along b": 1.7, "along c": 1.81}, "birefringence_at_long_wavelengths": 0.12, "birefringence_at_589_nm": 0.129, "abbe_number": 55, "onset_of_direct_absorption_at_1_per_μm_eV": 6.72, "onset_above_band_gap_eV": 0.34, "onset_of_direct_absorption_at_10_per_μm_eV": 6.9, "direct_absorption_at_589_nm_per_μm": 0, "efficiency_of_an_ideal_solar_cell_0.5_μm_thick_by_direct_absorption_percent": 0.0}, "ground_state": {"method": "r²SCAN", "program": "dft", "energy_above_hull_meV_per_atom": 17, "magnetic_order": "none"}, "notes_on_the_results": {"notes": ["Every transition is moved up by 1.21 eV, which makes the least direct gap 6.41 eV, as in HSE06. The band gap in HSE06 is 6.39 eV, and without phonons nothing is absorbed between the two.", "The transition across r²SCAN's least direct gap, at Γ, is weak: its Kane energy 2|p|²/m is 0.06 eV, as a mean over polarisations. The first transition at that point whose mean Kane energy is 1 eV or more lies 0.31 eV higher.", "Direct absorption that is under 1 per μm, but can still matter in a thick piece, begins at the least direct gap of 6.41 eV.", "Some polarisation reaches 1 per μm at 6.57 eV, and at 7.07 eV all of them do, a spread of 0.50 eV. The first polarisation lies at 41° from a and the last along b, 90° apart.", "Up to 13 eV, the mean ε₂, smoothed by 0.1 eV, has peaks of 4.2 at 7.8 eV, 3.9 at 8.2 eV and 3.2 at 12.6 eV."]}, "run_times": {"this_property": ["HSE06 single point with band energies (16 atoms, 30 k-points, bands at 4 k-points): 13 s on 16 vCPUs (Intel Xeon).", "r²SCAN single point with independent-particle optics (16 atoms, 100 k-points, 126 bands, k·p interpolation between the k-points): 1.7 min on 4 vCPUs (Intel Xeon).", "r²SCAN single point with independent-particle optics (16 atoms, 100 k-points, 1 k-point for the optics, 40 empty bands): 25 s on 4 vCPUs (Intel Xeon).", "Together these used 12 vCPU-minutes."]}}